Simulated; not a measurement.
{"formula": "GaCr2VO6", "space_group": "R3", "property": "quasiparticle band gap", "method": {"name": "G₀W₀ from r²SCAN, without phonons or spin–orbit coupling, but for the values that name the coupling", "program": "VASP 6.6.1", "known_error": "In our tests on 16 magnetic insulators of 3d metals, G₀W₀ from r²SCAN missed the measured gap, mostly an optical one, by 0.35 eV on average and by 1.1 at worst, and was usually too narrow."}, "notes": ["Whether the gap is direct is judged in the zone of the magnetic cell, which is twice as large as the crystal's primitive cell and folds its bands.", "VASP gives the quasiparticle levels, in the ground state's magnetic order, and our own scripts extrapolate them in k-points and basis and interpolate them between k-points.", "The remaining notes are on the crystal's structure and ground state.", "r²SCAN+U can choose the wrong magnetic order, or give one to a crystal that really has none."], "caution": "Some of these results are doubtful; see the notes after them.", "structure": {"cell": {"a": 4.999, "c": 13.633}, "sites": [["Ga", "3a", 0, 0, 0], ["Cr", "3a", 0, 0, 0.2025], ["Cr", "3a", 0, 0, 0.7049], ["V", "3a", 0, 0, 0.5035], ["O", "9b", 0.0006, 0.3063, 0.6069], ["O", "9b", 0.0331, 0.672, 0.7725]], "relaxed_in": "r²SCAN+U (U = 1 eV on Cr and 1 eV on V)", "starting_structure": "a calculated one from the Alexandria database"}, "values": {"band_gap_eV": 1.78, "gap_type": "indirect, but nearly direct", "least_direct_gap_eV": 1.82, "numerical_error_eV": 0.17, "band_gap_with_spin_orbit_eV": 1.78, "band_gap_in_r²SCAN_eV": 0.94, "quasiparticle_weight_at_valence_top": 0.69, "quasiparticle_weight_at_conduction_bottom": 0.68}, "ground_state": {"method": "r²SCAN+U", "program": "our DFT code", "energy_above_hull_meV_per_atom": 21, "band_gap_eV": 1.6, "magnetic_order": "antiferromagnetic"}, "notes_on_the_results": {"notes": ["The d orbitals of Cr and V are filled as in the ground state, but neither r²SCAN nor G₀W₀ has a U.", "Other k-points, in another valley or along a flat band, lie so near an edge in energy that whether the gap is direct is too close to tell.", "By their charge within the atoms' spheres, at the nearest k-points that were calculated, the states at the top are 69% V d and 13% O p, and those at the bottom 62% V d, 11% Cr d and 11% O p. In these runs r²SCAN's own gap is 0.94 eV. The electrons' permittivity ε∞, in the RPA on r²SCAN's orbitals, is 5.9 on the finest mesh. The quasiparticles' weights Z are 0.69 at the top and 0.68 at the bottom.", "Convergence: meshes of 8 and 16 k-points, with the screening and the empty bands cut off at 100 eV, put the two edge states 1.97 eV apart. Extrapolating the mesh changes that by −0.01 eV, and extrapolating the basis by −0.18 eV. These steps are numerical, and only their sum is G₀W₀'s gap. The basis's effect was found on a coarse mesh, in the chemical cell with parallel spins, with cutoffs of up to 400 eV, and carried to these states by a fit on their orbitals. The gap's numerical error is about ±0.17 eV, mostly from the basis.", "With spin–orbit coupling and the spins along c, the gap is 1.78 eV. The shifts are those of like states in PBEsol+U, at the edges' k-points and others near them in energy. They are found in a fixed potential, so any reordering of the d orbitals is left out. Self-consistent r²SCAN+U was tried first, but didn't finish, or didn't reach this state or find its like levels."]}, "run_times": {"this_property": ["Our DFT code, r²SCAN+U single point with band energies (20 atoms, 256 k-points, bands at 2 k-points, spin-polarised): 18 s on 16 vCPUs (Intel Xeon)."]}}